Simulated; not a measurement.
{"formula": "TmMo6Se8", "space_group": "R-3", "property": "optical response and colour of a metal", "method": {"name": "r²SCAN", "program": "our DFT code", "known_error": "In our tests on 21 metals, its reflectance near 633 nm missed the measured one by 4 percentage points in the median, but by 19 to 28 in copper, TiN and AuAl₂, and in an earlier test by 38 in VN."}, "notes": ["The spectrum is that of independent particles, without local fields or spin–orbit coupling. The free electrons' damping isn't calculated, but taken as 0.1 eV. The transitions between bands are smeared by 0.1 eV, and their lifetimes, which would smooth peaks and dips, are left out.", "A reflectance is a flat surface's at normal incidence, and the colour is that of its mirror reflection in daylight. They and ε are means over polarisations. The film is free-standing and has that mean ε, and the sunlight is AM1.5G. The sphere is far smaller than the wavelength, and a value for a range is a mean over photon energy. The dip is the lowest clear local minimum from 390 to 750 nm, and its place is only rough.", "The 4f electrons of Tm are held in the core, so every transition from or to them is missing.", "The lowest plasmon is taken as the first energy at which ε₁ rises through zero with an ε₂ under 2, or under 5 if that zero is sharp. The strongest peak of energy loss can lie far higher. Over 8 eV ε₁ often grazes zero, so the plasmon can be many eV wide, and another zero could have counted. Its energy hasn't been tested against measurement.", "The remaining notes are on the crystal's structure and ground state.", "Tm is calculated as trivalent, with its 4f electrons held in the core, so their moment and levels are left out. Its PAW file is pslibrary's, regenerated with an added f projector that was set by agreement with VASP."], "structure": {"cell": {"a": 9.494, "c": 11.75}, "sites": [["Tm", "3a", 0, 0, 0], ["Mo", "18f", 0.0181, 0.17, 0.4057], ["Se", "6c", 0, 0, 0.2351], ["Se", "18f", 0.0067, 0.6259, 0.7483]], "relaxed_in": "r²SCAN", "starting_structure": "a calculated one from the Materials Project"}, "values": {"unscreened_plasma_energy_of_free_electrons_eV": 1.27, "least_unscreened_plasma_energy_over_polarisations_eV": 0.83, "polarisation_of_plasmon_and_onset": "along c", "lowest_plasmon_eV": 21.4, "interband_onset_eV": null, "reflectance_percent": {"450 nm": 43, "550 nm": 45, "633 nm": 45, "650 nm": 44}, "permittivity_at_633_nm": {"ε1": 23, "ε2": 10}, "dip_in_reflectance": {"wavelength_nm": 400, "reflectance_percent": 41}, "interband_ε2": {"0.5 eV": 8.7, "0.75 eV": 4.0, "1 eV": 2.3, "1.25 eV": 2.4, "1.5 eV": 5.8, "2 eV": 12, "3 eV": 13, "5 eV": 13}, "colour_CIELAB": {"L*": 73, "a*": 1, "b*": 3, "C*": 3}, "sunlight_absorbed_by_an_opaque_piece_percent": 60, "daylight_through_a_10_nm_film_percent": 26, "width_of_hyperbolic_range_eV": 0.0, "absorption_of_a_small_sphere_in_water_um2_per_um3": {"400 to 700 nm": 7.0, "700 to 1350 nm": 1.3}, "mean_interband_ε2_from_800_to_2500_nm": 3.8}, "ground_state": {"method": "r²SCAN", "program": "our DFT code", "energy_above_hull_meV_per_atom": 27, "magnetic_order_without_4f_moments": "none"}, "notes_on_the_results": {"notes": ["The free electrons' plasma energy is 1.27 eV (0.8 across c and 1.9 along c). The plasmon is given for light polarised along c, where the crystal conducts best. That polarisation's ε₁ first rises through zero at 0.45 eV, but with an ε₂ of 8.8 that is too damped to count as a plasmon. The lowest zero that is sharp, or has little loss, is the plasmon at 21.40 eV.", "Up to 8 eV, the mean ε₂ of the transitions between bands has local peaks of 16 at 2.2 eV and 19 at 4.0 eV. For light polarised along c, the ε₂ of the transitions between bands is already over 1 at 0.3 eV, the lowest energy that is looked at, so no onset is given. A clear window, in which it stays under 1 just above the plasmon, is looked for only where the plasmon lies under 5 eV.", "At 633 nm, depending on the polarisation, it reflects 46% across c and 43% along c, a contrast of 4 points by the unrounded values.", "The absorption of a small sphere of it in water has no strong, clear peak between 0.5 and 5 eV, but rises to 40 μm² per μm³ by 5 eV. The sphere's plasmon needs ε₁ near −3.5 and a small ε₂.", "From 4.22 eV to 4.75 eV, ε₁ is negative for one polarisation and positive for another, and that is the widest of several such stretches. But to count as hyperbolic it has to be larger in size than ε₂ in both, and no such range is 0.05 eV wide. Within that stretch it comes nearest at 4.53 eV, where ε is 1.8 + 16i across c and −1.7 + 16i along c.", "The remaining notes are on the crystal's structure and ground state.", "The ground state's Fermi level lies about 0.2 eV below a gap of about 1.0 eV, with 1 hole between them for every 15 atoms."]}, "run_times": {"this_property": ["Our DFT code, r²SCAN single point with independent-particle optics (15 atoms, 250 k-points, 235 bands, k·p interpolation between the k-points): 73 s on 16 vCPUs (AMD EPYC)."]}}